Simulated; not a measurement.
{"formula": "C18H28Br2", "space_group": "P-1", "property": "effective masses", "method": {"name": "r²SCAN+rVV10 without spin–orbit coupling or phonons, as the bare bands' conductivity masses, averaged over each edge's carriers at 300 K", "program": "The DFT code and BoltzTraP2 26.3.1"}, "notes": ["A carrier's mass is the harmonic mean over directions.", "The distance to the next band is the least at one k-point, among the states within 0.1 eV of the edge.", "A density-of-states mass gives the effective density of states at 300 K, and can lie under the conductivity mass where a band isn't parabolic.", "Coordinates of k are in the reciprocal axes of the conventional cell.", "The remaining notes are on the crystal's structure and ground state.", "In a crystal of molecules, the gap in r²SCAN+rVV10 was typically 35 to 45% narrower than by G₀W₀ in our tests."], "caution": "Some of these results are doubtful; see the notes after them.", "structure": {"cell": {"a": 6.643, "b": 7.604, "c": 9.659, "alpha": 108.95, "beta": 99.37, "gamma": 108.21}, "sites": [["C", "2i", 0.0329, 0.0358, 0.3043], ["C", "2i", 0.0439, 0.5096, 0.8697], ["C", "2i", 0.1427, 0.0593, 0.8501], ["C", "2i", 0.1708, 0.5978, 0.1358], ["C", "2i", 0.2215, 0.6105, 0.0038], ["C", "2i", 0.2642, 0.1543, 0.3035], ["C", "2i", 0.3714, 0.1685, 0.84], ["C", "2i", 0.4345, 0.2324, 0.4582], ["C", "2i", 0.4526, 0.7248, 0.0053], ["H", "2i", 0.017, 0.8647, 0.6103], ["H", "2i", 0.0387, 0.9164, 0.3431], ["H", "2i", 0.0984, 0.1657, 0.9345], ["H", "2i", 0.1462, 0.9425, 0.8926], ["H", "2i", 0.2633, 0.2808, 0.2725], ["H", "2i", 0.3, 0.6729, 0.2443], ["H", "2i", 0.31, 0.0569, 0.2136], ["H", "2i", 0.3617, 0.2777, 0.7904], ["H", "2i", 0.3997, 0.3412, 0.5469], ["H", "2i", 0.4167, 0.0592, 0.759], ["H", "2i", 0.3966, 0.6938, 0.5433], ["H", "2i", 0.4287, 0.1077, 0.4927], ["H", "2i", 0.4464, 0.8344, 0.9554], ["H", "2i", 0.5039, 0.6203, 0.9249], ["Br", "2i", 0.0951, 0.5159, 0.6829]], "relaxed_in": "r²SCAN+rVV10", "starting_structure": "a measured one from the Crystallography Open Database"}, "values": {"electron_mass_mₑ": 4.6, "electron_masses_by_direction_mₑ": {"at 13° from c": 2.9, "at 16° from [1−10]": 5.3, "at 20° from the normal to the ac plane": 8.7}, "electron_density_of_states_mass_mₑ": 4.5, "effective_density_of_conduction_states_at_300_K_per_cm3": 2.4e+20, "conduction_bottom_at": "zone-boundary point k = (0.5, −0.5, 0)", "distance_to_the_next_conduction_band_eV": 0.22, "hole_mass_mₑ": 12, "hole_masses_by_direction_mₑ": {"at 15° from c": 6.7, "at 18° from the normal to the bc plane": 14, "at 13° from the normal to the ac plane": 29}, "hole_density_of_states_mass_mₑ": 10, "effective_density_of_valence_states_at_300_K_per_cm3": 8.3e+20, "valence_top_at": "zone-boundary point k = (0, 0.5, 0)", "distance_to_the_next_valence_band_eV": 0.48}, "ground_state": {"method": "r²SCAN+rVV10", "program": "dft", "energy_above_hull_meV_per_atom": 65, "magnetic_order": "none"}, "notes_on_the_results": {"notes": ["HSE06 puts the conduction bottom at Γ, so the electrons' masses may differ from these.", "The remaining notes are on the crystal's structure and ground state.", "Its volume ends 5% smaller than in the measured structure from which it began. The calculation leaves out thermal and zero-point expansion."], "on_the_method": {"known_error": "We have no test on crystals of molecules or on bands as narrow as its electrons' and holes', whose masses depend strongly on the functional, and whose real carriers often hop as small polarons."}}, "run_times": {"this_property": ["r²SCAN+rVV10 single point with band energies, 5 runs (48 atoms, 36 k-points): from 9 s (bands at 1 k-point) to 30 s (bands at 320 k-points) on 16 vCPUs (AMD EPYC), summing to 85 s.", "BoltzTraP2, band interpolation and Boltzmann transport (48 atoms, 5 bands, 333 irreducible k-points): 3 s on 4 vCPUs (Intel Xeon).", "Together these used 23 vCPU-minutes."]}}